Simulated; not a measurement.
{"subject": "Segregation of W to the coincidence interface of Ru(0001) with Ti(0001)", "series": ["Guests at the coincidence interface of Ru(0001) with Ti(0001), in which the guest changes", "W at the interfaces of Ru (hcp), in which the other material or the faces that meet changes"], "method": "Plane-wave PAW r²SCAN, at a cutoff of 450 eV, with no spin–orbit coupling, zero-point energy or entropy. The periodic cell has 148 sites and one guest for every 1.01 nm² of the interface, 10.8 Å from its images. Its size is fixed, and its second interface, whose atoms are held, is 12.8 Å away across the Ru. The learned potential PET-MAD proposed forms at the interface from 27 starts. r²SCAN relaxed 7 of those forms, mostly the likeliest to be lowest. The perfect crystal, in a cell of 96 sites, was searched likewise. The starts had the guest both on sites and in holes, and an atom that it replaces goes to the perfect crystal. A guest beside a vacancy wasn't tried, and a large one may lie lower there. Nor was it tried on the sites of the Ti or inside that, where it may lie lower. Relaxations ran to 0.015 eV/Å, looser than the program's default, on 4 k-points with a Gaussian smearing of 0.25 eV. Each energy is a single point on 25 k-points, at a smearing of 0.15 eV, with a search for lower electronic states, extrapolated to no smearing. In those the program solves a few k-points and interpolates to the rest, which isn't its default, and the search's trials take a coarser mesh. The other cells' meshes are about as dense. The other methods are such single points on r²SCAN's lowest structures, scaled to their own volume of Ru: PBEsol (360 eV, lengths × 0.9954) and RPBE (360 eV, lengths × 1.0116). Neighbours are an element's atoms up to 1.25 times as far as its nearest. A Bader charge is left out where the program warned that the basins are ill-defined. A segregation energy is a form's energy less that of the guest's lowest form in the perfect crystal, so a negative one means that the interface binds it. Whether the guest would dissolve or precipitate isn't tested.", "known_errors": "In our tests on 6 cases at interfaces, twice the area moved the lowest segregation energy by 0.04 eV on average (8% of the mean size, and at most 0.11 eV), and the change in the work of separation by 0.07 eV on average (8% of the mean size, and at most 0.18 eV). Harder searches on other potentials found a form over 0.05 eV lower, in the bulk or at the interface, in none of 20 random cases, and on the faces in 4 of 20. None of those tests had a compound wire or SiO2. ", "lab_check": "Too few measurements could be compared to pass or fail our segregation energies at interfaces. Against the only one, a loosely measured enthalpy at Al's interface with Al₂O₃, r²SCAN bound the guest too weakly, by 57% of the measured size.", "clean_interface": {"method": "r²SCAN", "surface_cells_of_wire_and_partner": [16, 13], "angle_between_their_shortest_lattice_vectors_deg": 13.9, "wire_strain_percent": 0, "partner_principal_strains_percent": [2.2, 2.2], "wire_thickness_A": 12.8, "partner_thickness_A": 9.0, "wire_atoms_in_a_full_layer": 16, "wire_atoms_added_at_the_interface": 0, "wires_outer_layers": [{"atoms": 16, "spacing_from_the_partners_first_layer_A": 2.14}], "pairs_across_the_interface": {"Ru-Ti": {"shortest_A": 2.32, "within_3.67_A": {"pairs_per_nm2": 53.3, "mean_A": 2.91}}}, "work_of_separation_J_m2": 5.01, "work_of_parting_one_layer_within_the_wire_J_m2": 4.37, "found_by": "learned potentials' searches over translations and the number of the wire's atoms, with the lowest forms relaxed in r²SCAN. The orientation and termination were chosen, and the interface was kept sharp."}, "in_the_perfect_crystal": [{"form": "in place of Ru", "r²SCAN": {"site_without_the_guest": {"neighbours": "12 Ru at a mean 2.67 Å", "Voronoi_volume_A3": 13.5}, "guest_to_neighbours_A": {"Ru": [2.65, 2.65, 2.65, 2.65, 2.65, 2.65, 2.72, 2.72, 2.72, 2.72, 2.72, 2.72]}, "guest_Voronoi_volume_A3": 13.7, "largest_move_of_the_host_A": 0.02, "guest_Bader_charge_e": 0.91, "guest_Hirshfeld_moment_muB": 0.0}, "PBEsol": {"guest_Hirshfeld_moment_muB": 0.0}, "RPBE": {"guest_Hirshfeld_moment_muB": 0.0}}], "at_the_interface": [{"form": "in place of Ru, 3.2 Å from the plane", "such_places_per_nm2": 2.96, "r²SCAN": {"site_without_the_guest": {"neighbours": "12 Ru at a mean 2.68 Å", "Voronoi_volume_A3": 13.6}, "guest_to_neighbours_A": {"Ru": [2.64, 2.65, 2.67, 2.68, 2.68, 2.7, 2.7, 2.7, 2.71, 2.72, 2.72, 2.73]}, "guest_Voronoi_volume_A3": 13.8, "largest_move_of_the_host_A": 0.04, "guest_Bader_charge_e": 0.91, "guest_Hirshfeld_moment_muB": 0.0, "segregation_energy_eV": -0.12}, "PBEsol": {"guest_Hirshfeld_moment_muB": 0.0}, "RPBE": {"guest_Hirshfeld_moment_muB": 0.0}}, {"form": "in place of Ru, 3.2 Å from the plane", "such_places_per_nm2": 2.96, "r²SCAN": {"site_without_the_guest": {"neighbours": "12 Ru at a mean 2.68 Å", "Voronoi_volume_A3": 13.5}, "guest_to_neighbours_A": {"Ru": [2.63, 2.64, 2.67, 2.67, 2.68, 2.69, 2.71, 2.71, 2.71, 2.71, 2.72, 2.72]}, "guest_Voronoi_volume_A3": 13.7, "largest_move_of_the_host_A": 0.04, "guest_Hirshfeld_moment_muB": 0.0, "segregation_energy_eV": -0.11}}, {"form": "in place of Ru, 3.2 Å from the plane", "such_places_per_nm2": 2.96, "r²SCAN": {"site_without_the_guest": {"neighbours": "12 Ru at a mean 2.67 Å", "Voronoi_volume_A3": 13.5}, "guest_to_neighbours_A": {"Ru": [2.62, 2.65, 2.65, 2.66, 2.68, 2.7, 2.7, 2.71, 2.72, 2.72, 2.72, 2.73]}, "guest_Voronoi_volume_A3": 13.7, "largest_move_of_the_host_A": 0.09, "guest_Bader_charge_e": 0.91, "guest_Hirshfeld_moment_muB": 0.0, "segregation_energy_eV": -0.06}}, {"form": "in place of Ru, 3.2 Å from the plane", "such_places_per_nm2": 2.96, "r²SCAN": {"site_without_the_guest": {"neighbours": "12 Ru at a mean 2.67 Å", "Voronoi_volume_A3": 13.5}, "guest_to_neighbours_A": {"Ru": [2.66, 2.66, 2.66, 2.67, 2.67, 2.68, 2.69, 2.71, 2.72, 2.72, 2.73, 2.73]}, "guest_Voronoi_volume_A3": 13.8, "largest_move_of_the_host_A": 0.05, "guest_Hirshfeld_moment_muB": 0.0, "segregation_energy_eV": -0.02}}, {"form": "in place of Ru, 3.2 Å from the plane", "such_places_per_nm2": 2.96, "r²SCAN": {"site_without_the_guest": {"neighbours": "12 Ru at a mean 2.67 Å", "Voronoi_volume_A3": 13.5}, "guest_to_neighbours_A": {"Ru": [2.6, 2.63, 2.64, 2.67, 2.68, 2.7, 2.71, 2.71, 2.72, 2.73, 2.73, 2.74]}, "guest_Voronoi_volume_A3": 13.7, "largest_move_of_the_host_A": 0.08, "guest_Bader_charge_e": 0.91, "guest_Hirshfeld_moment_muB": 0.0, "segregation_energy_eV": -0.02}}, {"form": "in place of Ru, 3.3 Å from the plane (the tightest site)", "such_places_per_nm2": 0.99, "r²SCAN": {"site_without_the_guest": {"neighbours": "12 Ru at a mean 2.66 Å", "Voronoi_volume_A3": 13.4}, "guest_to_neighbours_A": {"Ru": [2.62, 2.63, 2.63, 2.64, 2.64, 2.64, 2.7, 2.71, 2.71, 2.74, 2.74, 2.74]}, "guest_Voronoi_volume_A3": 13.6, "largest_move_of_the_host_A": 0.02, "guest_Bader_charge_e": 0.91, "guest_Hirshfeld_moment_muB": 0.0, "segregation_energy_eV": 0.05}}, {"form": "in place of Ru, 1.1 Å from the plane (the roomiest site)", "such_places_per_nm2": 2.96, "r²SCAN": {"site_without_the_guest": {"neighbours": "1 Ti at a mean 2.32 Å and 9 Ru at a mean 2.68 Å", "Voronoi_volume_A3": 14.0}, "guest_to_neighbours_A": {"Ru": [2.53, 2.61, 2.64, 2.66, 2.69, 2.7, 2.72, 2.72, 2.83], "Ti": [2.54]}, "guest_Voronoi_volume_A3": 14.5, "largest_move_of_the_host_A": 0.17, "guest_Hirshfeld_moment_muB": 0.0, "segregation_energy_eV": 0.55}}], "lowest_form": {"segregation_energy_eV": {"r²SCAN": -0.12, "PBEsol": -0.14, "RPBE": -0.11}, "agreement": "The methods agree on the sign. In r²SCAN, PBEsol and RPBE the interface binds the guest. They span 0.03 eV, or 21% of the largest."}, "cohesion": {"method": "The cell is parted between its two materials by 13 Å of vacuum, with a dipole correction, and relaxed. The change in the work of separation is the guest's energy on the faces less that in its lowest form at the interface (Rice and Wang's measure), so a positive one strengthens it and a negative one embrittles it. This is ideal brittle parting, with no plasticity, and it matters only as far as the guest gathers there. r²SCAN relaxed 4 of the potential's forms on the faces. The two materials stay joined at the cell's second interface.", "lab_check": "This sort missed its lab check, of the sign of a guest's effect on adhesion. With the guest in the lowest form that counted on either face, r²SCAN (in some cases r²SCAN+rVV10) had the right sign in 12 of 13 cases where it lowers a measured adhesion, and in 6 of 11 where it raises one (3 of 11 before we found values on oxides' faces unsound, and stopped counting them). With the guest kept on the wire's face those were 9 of 13 and 9 of 11. Most of the measurements are loose, and a bare face can be far more reactive than a real one.", "doubts": ["Some of these results are doubtful; see the notes after them."], "with_the_guest_on_the_face_of_the_wire": {"form": "in place of Ru, 2.0 Å beneath the outermost plane of the face of Ru", "r²SCAN": {"site_without_the_guest": {"neighbours": "12 Ru at a mean 2.66 Å", "Voronoi_volume_A3": 13.3}, "guest_to_neighbours_A": {"Ru": [2.56, 2.56, 2.57, 2.69, 2.69, 2.69, 2.71, 2.71, 2.72, 2.72, 2.72, 2.72]}, "guest_Voronoi_volume_A3": 13.5, "largest_move_of_the_host_A": 0.02, "guest_Bader_charge_e": 0.99, "guest_Hirshfeld_moment_muB": 0.0, "change_in_work_function_eV": -0.06, "segregation_energy_eV": -0.47}, "PBEsol": {"guest_Hirshfeld_moment_muB": 0.0}, "RPBE": {"guest_Hirshfeld_moment_muB": 0.0}, "change_in_work_of_separation_eV_per_guest": {"r²SCAN": -0.35, "PBEsol": -0.28, "RPBE": -0.31}, "at_this_coverage": {"r²SCAN": {"J_m2": -0.06, "percent_of_the_clean_work": -1.1}}, "agreement": "The methods agree on the sign. In r²SCAN, PBEsol and RPBE it lowers the work of separation of the interface. They span 0.07 eV, or 20% of the largest."}, "with_the_guest_on_the_face_of_the_other_material": {"form": "added, 1.6 Å beyond the outermost plane of the face of Ti", "r²SCAN": {"guest_to_neighbours_A": {"Ti": [2.4, 2.42, 2.71, 2.91]}, "largest_move_of_the_host_A": 0.29, "guest_Hirshfeld_moment_muB": 1.12, "change_in_work_function_eV": -0.04, "segregation_energy_eV": 2.91}, "PBEsol": {"guest_Hirshfeld_moment_muB": 0.1}, "RPBE": {"guest_Hirshfeld_moment_muB": 0.58}, "change_in_work_of_separation_eV_per_guest": {"r²SCAN": 3.03, "PBEsol": 2.75}, "at_this_coverage": {"r²SCAN": {"J_m2": 0.48, "percent_of_the_clean_work": 9.6}}}, "notes_on_the_results": {"doubts": ["In r²SCAN, PBEsol and RPBE, on the faces, the cell without the guest is magnetic, and the guest can change its moments.", "The clean Ru parts more easily within itself, so this isn't where the joint would break, and its own atoms may also gain by staying on the other face."]}}, "structure": {"about": "The lowest form at the interface, relaxed in r²SCAN, in Å, from the guest outwards. The interface is normal to z.", "cell": [[10.817, 0.0, 0.0], [-5.408, 9.368, 0.0], [-5.408, 3.123, 21.861]], "atoms": "W 0.00 0.00 0.00; Ru 0.04 -1.54 2.14; Ru -1.35 0.76 -2.16; Ru 1.37 0.76 -2.17; Ru 0.01 -1.58 -2.16; Ru 1.40 0.77 2.15; Ru -1.43 0.79 2.15; Ru 1.36 2.33 -0.05; Ru -1.36 2.34 -0.07; Ru -1.34 -2.36 -0.04; Ru -2.72 -0.03 -0.03; Ru 1.38 -2.35 -0.07; Ru 2.73 -0.03 -0.05; Ru -0.02 3.03 2.11; Ru -2.69 -1.58 2.09; Ru 0.01 3.09 -2.17; Ru -2.69 -1.58 -2.17; Ru 2.72 -1.58 -2.17; Ru 2.78 -1.58 2.11; Ti -0.13 0.74 4.22; Ru 0.02 -0.02 -4.31; Ru 1.44 -3.85 2.04; Ru -1.29 -3.88 2.14; Ru 2.72 3.08 2.11; Ru 4.06 0.78 2.11; Ru 0.03 4.64 -0.08; Ru -2.70 3.09 -2.19; Ru 2.71 3.10 -2.17; Ru -4.05 0.75 -2.17; Ru -2.80 3.13 2.04; Ru 4.07 0.76 -2.17; Ru -1.34 -3.92 -2.16; Ru -4.07 2.31 -0.08; Ru 4.07 2.32 -0.05; Ru 0.02 -4.69 -0.07; Ru 1.36 -3.92 -2.19; Ru -4.12 0.77 2.12; Ru 4.08 -2.38 -0.07; Ti 1.80 -1.38 4.28; Ti -1.09 -2.12 4.25; Ru -2.69 -0.02 -4.31; Ru -1.33 2.33 -4.33; Ru 1.36 2.32 -4.33; Ru -1.35 -2.37 -4.31; Ru 2.71 -0.03 -4.33; Ru 1.37 -2.37 -4.33; Ti -3.06 0.06 4.25; Ti 2.70 1.54 4.30; Ru -2.69 4.66 -0.09; Ru 5.41 -0.04 -0.04; Ti -2.12 2.93 4.26; Ti 0.64 3.80 4.25; Ru 5.42 -1.58 -2.16; Ru 5.43 -1.66 2.13; Ru 4.08 -3.93 -2.18; Ru 4.10 -4.03 2.03; Ru -4.04 2.32 -4.33; Ru 4.07 2.32 -4.32; Ru 4.05 -2.36 -4.32; Ru 0.01 -4.72 -4.32; Ti -3.96 -2.71 4.24; Ti 4.80 -0.53 4.23; Ru -1.32 0.77 -6.41; Ru -5.41 3.10 -2.17; Ru 0.00 -1.60 -6.41; Ru 1.36 0.75 -6.44; Ru -5.44 3.16 2.09; Ti 3.91 -3.34 4.25; Ti -1.44 -0.39 6.53; Ti 1.47 0.32 6.58; Ru 5.41 -0.01 -4.32; Ru 2.71 -4.71 -4.32; Ti -5.10 2.20 4.25; Ti -0.58 2.46 6.55; Ti 0.63 -2.57 6.53; Ru -2.70 -1.58 -6.39; Ru 2.69 -1.59 -6.44; Ru 0.02 3.12 -6.44; Ru 6.78 -2.38 -0.04; Ru -4.03 0.76 -6.42; Ti -3.52 1.78 6.53; Ru -2.68 3.10 -6.45; Ru 2.71 3.10 -6.44; Ru -1.35 -3.95 -6.41; Ru 4.07 0.76 -6.44; Ti -2.30 -3.28 6.53; Ti 2.27 3.22 6.57; Ti 3.56 -1.78 6.56; Ru 1.35 -3.94 -6.45; Ti -4.37 -1.10 6.53; Ti -4.49 5.02 4.24; Ru 6.78 -3.93 -2.16; Ru 6.80 -3.98 2.11; Ru 6.76 -2.36 -4.30; Ru 5.41 -4.71 -4.33; Ti -2.70 4.66 6.50; Ti 0.20 5.38 6.53; Ru 5.40 -1.57 -6.41; Ru 4.06 -3.91 -6.45; Ru 0.05 -0.08 -8.58; Ti -0.19 0.81 8.85; Ru -2.60 -0.05 -8.52; Ru -5.39 3.08 -6.44; Ru -1.42 -2.44 -8.52; Ru -1.28 2.31 -8.60; Ru 1.38 2.30 -8.60; Ru 2.72 0.00 -8.60; Ru 1.30 -2.42 -8.61; Ti 1.87 -1.40 8.83; Ti -1.03 -2.08 8.85; Ti -6.43 1.08 6.57; Ru -8.08 4.66 -0.04; Ti -3.11 0.10 8.85; Ti 2.71 1.54 8.88; Ti -5.66 3.93 6.55; Ti -7.36 4.38 4.22; Ti -2.25 2.97 8.80; Ti 0.59 3.73 8.83; Ru -3.98 2.29 -8.61; Ru 4.03 2.31 -8.60; Ru 4.03 -2.31 -8.60; Ru -0.03 -4.76 -8.60; Ti -3.96 -2.79 8.85; Ru 6.76 -3.91 -6.42; Ru 2.71 -4.71 -8.57; Ru 5.44 0.04 -8.58; Ru 8.12 -4.71 -4.32; Ti -5.15 2.27 8.83; Ti -1.46 5.89 8.81; Ti -6.03 -0.60 8.85; Ti -0.30 0.87 -10.73; Ti -0.90 -1.94 -10.73; Ti 1.96 -1.31 -10.71; Ti -4.38 5.12 8.81; Ru 6.74 -2.26 -8.52; Ru 5.40 -4.64 -8.61; Ti -3.29 0.15 -10.73; Ti 2.71 1.54 -10.79; Ti -2.35 3.00 -10.72; Ti 1.10 -4.18 -10.72; Ti 4.79 -0.74 -10.73; Ti 3.97 -3.58 -10.72; Ti 5.55 2.31 -10.71; Ti -7.28 4.41 8.85; Ru 8.05 -4.72 -8.58; Ti 6.91 -2.96 -10.73; Ti 6.03 -5.76 -10.71; Ti 9.05 -4.90 -10.73"}, "run_times": ["relaxations with the learned potential PET-MAD, which propose the guest's sites, 3 runs (96 to 148 atoms): 101 to 308 s each on 16 vCPUs (AMD EPYC, Intel Xeon).", "r²SCAN relaxation, 13 runs (96 to 148 atoms): 79 to 2,518 s each on 8 vCPUs (AMD EPYC, Intel Xeon).", "r²SCAN single point, with a search for lower electronic states, in the DFT code, 2 runs (96 atoms): 659 to 1,016 s each on 8 vCPUs (AMD EPYC).", "PBEsol stresses of the perfect crystal, for its lattice, in the DFT code (2 atoms): 13 s on 16 vCPUs (AMD EPYC).", "PBEsol single point, with a search for lower electronic states, in the DFT code, 2 runs (96 atoms): 295 to 507 s each on 8 vCPUs (AMD EPYC).", "RPBE stresses of the perfect crystal, for its lattice, in the DFT code (2 atoms): 13 s on 16 vCPUs (AMD EPYC).", "RPBE single point, with a search for lower electronic states, in the DFT code, 2 runs (96 atoms): 255 to 516 s each on 8 vCPUs (AMD EPYC).", "r²SCAN single point, with a search for lower electronic states, in the DFT code, 8 runs (148 atoms): 1,159 to 3,590 s each on 16 vCPUs (AMD EPYC, Intel Xeon).", "PBEsol single point, with a search for lower electronic states, in the DFT code, 2 runs (148 atoms): 445 to 884 s each on 16 vCPUs (AMD EPYC, Intel Xeon).", "RPBE single point, with a search for lower electronic states, in the DFT code, 2 runs (148 atoms): 765 to 2,495 s each on 16 vCPUs (AMD EPYC, Intel Xeon).", "r²SCAN relaxation (148 atoms): 23 s on one H200.", "r²SCAN relaxation, 3 runs (148 atoms): 1,610 to 3,083 s each on 16 vCPUs (Intel Xeon).", "r²SCAN relaxation, in which at least one calculation stopped for want of memory, 2 runs: 2,961 to 6,256 s each on 16 vCPUs (AMD EPYC 9755, Intel Xeon).", "r²SCAN relaxation, 2 runs (149 atoms): 1,259 to 1,792 s each on 32 vCPUs (Intel Xeon).", "r²SCAN single point, with a search for lower electronic states, in the DFT code (148 atoms): 45 s on one H200.", "r²SCAN single point, with a search for lower electronic states, in the DFT code, 2 runs (148 to 149 atoms): 1,113 to 2,210 s each on 32 vCPUs (Intel Xeon).", "PBEsol single point, with a search for lower electronic states, in the DFT code, 2 runs (148 to 149 atoms): 33 to 80 s each on one H100.", "PBEsol single point, with a search for lower electronic states, in the DFT code (148 atoms): 1,338 s on 32 vCPUs (Intel Xeon).", "RPBE single point, with a search for lower electronic states, in the DFT code, 2 runs (148 to 149 atoms): 30 to 103 s each on one H100.", "RPBE single point, with a search for lower electronic states, in the DFT code (148 atoms): 886 s on 32 vCPUs (Intel Xeon)."]}